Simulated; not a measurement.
{"material": "amorphous Ga₀.₆La₀.₄O₁.₅ on GaN", "family": "amorphous insulators on GaN and silicon carbide", "design": {"channel": "GaN", "host": "Ga", "guest": "La", "share": 0.4, "nitrogen": 0}, "what": "band alignment of amorphous Ga₀.₆La₀.₄O₁.₅ on GaN(0001)", "method": "The line-up is the mean of 10 stacks in r²SCAN, and the insulator's edges are the median of 6 vibrating cells in dielectric-dependent PBE0. All were quenched with the learned potential PET-MAD. The channel's edges are HSE06's, with spin–orbit coupling. The code is our DFT code, but for the channel's lattice and spin–orbit shift and the permittivity, which are VASP's. The interfaces are abrupt, with no interlayer. A stack has a gap if r²SCAN gives it over 0.3 eV at its one k-point. The others are averaged in, and the barriers are unsound if they are the majority. The optical permittivity is from r²SCAN in VASP.", "check_against_measurements": {"summary": "Barriers for holes were compared with 18 photoemission values from three groups, mostly of simple oxides on GaN. A change of insulator within one group's values was 0.63 eV off, against 1.03 eV for predicting no change, but among the metal oxides alone it was hardly better than predicting no change. Barriers for electrons failed the same check (1.6 eV off, no better than no change), and oxynitrides, the interface's own dipole and the other properties are unchecked.", "properties": {"barrier for holes": {"bar": "missed, with an error in a change of 0.63 eV, where 0.5 was allowed and predicting no change gives 1.03", "least_change_taken_as_resolved": "0.65 eV"}}, "failed": {"barrier for electrons": "an error in a change of 1.63 eV, against a bar of 0.50 and 1.60 for predicting no change"}}, "known_limit": "Against 12 measured cases on GaN and SiC, ten of this method's conduction edges were within about 0.8 eV, as often high as low. MgO's was about 3 eV too low, and that of an oxide of Al and Ti 1.5 eV too high. So a change in the barrier for electrons between insulators was no better than predicting none.", "caveats": ["By our own rule, a cell is partly crystallised if its cations' strongest Bragg peak is over half a perfect crystal's. Glassy ones have 0.15 to 0.4 of it, and some lie between.", "The hybrid's gaps of these glasses can miss those of real films by about 2 eV either way. Silica's is 9.9 eV against a measured 8.9 (Afanas'ev and Stesmans, 2000), and MgO's barriers on GaN are 2.3 eV for holes and 0.1 for electrons, against a measured 1.2 and 2.8 (Supardan and colleagues, 2019)."], "against_photoemission": "This very pair wasn't compared. In the check's Ga₂O₃ on GaN, the insulator's conduction edge over the channel's valence edge is 0.38 eV below one group's measured value, and the barrier for holes is within 0.1 eV of one group's measured value. This design may miss by another amount.", "percent_of_stacks_with_a_gap": 100.0, "channel_gap_ev": 3.154, "values": {"electron_barrier_ev": 1.182, "hole_barrier_ev": 0.86, "insulator_gap_ev": 5.196, "density_g_cm3": 5.375, "optical_permittivity": 3.59}, "standard_errors_of_sampling": {"electron_barrier_ev": 0.116, "hole_barrier_ev": 0.13, "insulator_gap_ev": 0.093, "density_g_cm3": 0.039, "optical_permittivity": 0.025}, "partly_crystallised_but_counted_with_the_rest": {"stacks": "0 of 10", "cells_of_the_glass": "0 of 6"}, "definitions": "The barrier for holes is the channel's valence edge less the insulator's, and that for electrons is the insulator's conduction edge less the channel's. By our own rule, the glass's valence edge passes over one filled level for every 20 anions, which in oxides usually puts it 0.2 to 0.7 eV under the highest, and with nitrogen can put it further. Its conduction edge passes over up to as many empty levels that are spread over fewer than ten atoms.", "run_times": ["r²SCAN and HSE06 on the channel's crystal in our DFT code (4 atoms): 11 s on 16 vCPUs (Intel Xeon).", "melt, quench and vibrations of the glass with PET-MAD, 6 runs (105 atoms): 949 to 1,960 s each on 4 vCPUs (AMD EPYC, Intel Xeon).", "r²SCAN relaxation of the glass in our DFT code, 6 runs (105 atoms): 133 to 322 s each on 16 vCPUs (AMD EPYC).", "levels of the glass in our DFT code, once with HSE06 and twice with dielectric-dependent PBE0, 6 runs (105 atoms): 443 to 688 s each on 16 vCPUs (AMD EPYC, Intel Xeon).", "melt and quench of the insulator on the channel with PET-MAD, 10 runs (292 atoms): 711 to 6,301 s each on 16 vCPUs (AMD EPYC, Intel Xeon).", "r²SCAN relaxation of the stack in our DFT code, 10 runs (382 atoms): 344 to 1,364 s each on 16 vCPUs (AMD EPYC, Intel Xeon)."]}